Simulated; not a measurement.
{"formula": "CsCdRhF6", "space_group": "Imma", "property": "refractive index and optical absorption", "method": {"name": "r²SCAN by independent particles, moved to HSE06's gap, without excitons, local fields, phonons or spin–orbit coupling", "program": "dft"}, "notes": ["If this gap lies between the filled and the empty d levels of Rh, excitations within that shell can absorb light far below it.", "The onsets share the error of HSE06's gap. In our tests on 13 compounds of Ru, Rh or Os without moments, to which it gave under 2.3 eV, HSE06's gap was always wider than the measured one, by 0.35 eV on average.", "The remaining notes are on the crystal's structure and ground state.", "In our tests on compounds of Rh, Ir, Pd, Pt or Au with oxygen or a halogen, the gap in r²SCAN was typically 30 to 50% narrower than HSE06's, which may itself be too wide."], "caution": "Some of these results are doubtful; see the notes after them.", "structure": {"cell": {"a": 7.562, "b": 7.743, "c": 10.823}, "sites": [["Cs", "4e", 0, 0.25, 0.6179], ["Cd", "4a", 0, 0, 0], ["Rh", "4c", 0.25, 0.25, 0.25], ["F", "4e", 0, 0.25, 0.3066], ["F", "4e", 0, 0.25, 0.9075], ["F", "16j", 0.2248, 0.0664, 0.1248]], "relaxed_in": "r²SCAN", "starting_structure": "a calculated one from the Alexandria database"}, "values": {"refractive_index_at_long_wavelengths": 1.59, "electronic_permittivity": 2.54, "refractive_index_at_589_nm": 1.62, "refractive_index_at_589_nm_by_polarisation": {"along a": 1.68, "along b": 1.59, "along c": 1.59}, "birefringence_at_long_wavelengths": 0.06, "birefringence_at_589_nm": 0.089, "abbe_number": 28, "onset_of_direct_absorption_at_1_per_μm_eV": 3.58, "onset_above_band_gap_eV": 0.22, "onset_of_direct_absorption_at_10_per_μm_eV": 3.89, "direct_absorption_at_589_nm_per_μm": 0, "efficiency_of_an_ideal_solar_cell_0.5_μm_thick_by_direct_absorption_percent": 0.9}, "ground_state": {"method": "r²SCAN", "program": "dft", "energy_above_hull_meV_per_atom": 1, "magnetic_order": "none"}, "notes_on_the_results": {"notes": ["The shift to HSE06's gap, of 1.82 eV, is probably set by d or f levels. It would then be false for the other transitions, and this spectrum far from the real one.", "Every transition is moved up by 1.82 eV, which makes the least direct gap 3.36 eV, as in HSE06. That is also its band gap.", "The transition across r²SCAN's least direct gap, at Γ, is forbidden or nearly so: its Kane energy 2|p|²/m is under 0.01 eV. No transition at that point up to 3.0 eV higher has a mean Kane energy of 1 eV.", "Some polarisation reaches 1 per μm at 3.55 eV, and at 4.63 eV all of them do, a spread of 1.08 eV. By axis, it is first reached at 3.55 eV along a, 4.63 eV along b and 4.60 eV along c.", "Up to 10 eV, the mean ε₂, smoothed by 0.1 eV, has peaks of 1.0 at 4.0 eV, 0.80 at 6.8 eV, 1.3 at 7.4 eV and 2.6 at 8.6 eV.", "The shift exceeds the gap that it corrects, so the strength of the absorption near the edge is uncertain."], "on_the_method": {"known_error": "In our test on pyrite, in which so large a shift was set by d levels, this method put the edge of absorption over 1 eV too high."}}, "run_times": {"this_property": ["HSE06 single point with band energies (18 atoms, 3×3×3 k-mesh, bands at 5 k-points): 36 s on 16 vCPUs (Intel Xeon).", "r²SCAN single point with independent-particle optics (18 atoms, 72 k-points, 36-point k-mesh for the optics, 162 bands, k·p interpolation between the k-points): 98 s on 4 vCPUs (Intel Xeon).", "r²SCAN single point with independent-particle optics (18 atoms, 72 k-points, 1 k-point for the optics, 38 empty bands): 36 s on 4 vCPUs (Intel Xeon).", "Together these used 19 vCPU-minutes."]}}